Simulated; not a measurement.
{"formula": "LuRuGa2", "space_group": "P2_1/m", "property": "relaxed structure and formation energy", "method": {"name": "r²SCAN", "program": "dft", "known_error": "On alloys and other crystals with few anions or none in our tests, it missed measured formation enthalpies by 0.05 eV per atom and volumes by 1.5% on average. Its competing phases and elements may have used any of our builds. Put on one zero, their energies agreed within 0.13 meV per atom in nine of ten, but about one magnetic run in fifty ended in another state."}, "notes": ["A learned potential took the relaxation's first steps, and DFT finished it. No distortion of lower symmetry was looked for, except any that an order of spins or orbitals brings, so the crystal may be unstable against one.", "The hull is built from a list of measured and predicted phases of these elements, in the same method. Most of those were relaxed by a learned potential and then loosely by DFT, which in a few left the potential's cell as it was.", "In our tests the cohesive energies of 22 transition metals missed by 0.4 eV per atom on average, and a compound carries its elements' errors in proportion.", "The states at the Fermi level are averaged over about 0.1 eV.", "The formation energy is relative to hcp Lu (ferromagnetic in r²SCAN, unlike the real metal; the moments lower that metal by about 25 meV per Lu atom), hcp Ru and α-Ga."], "structure": {"cell": {"a": 4.398, "b": 6.254, "c": 5.289, "beta": 108}, "sites": [["Lu", "2e", 0.0566, 0.25, 0.1511], ["Ru", "2e", 0.8652, 0.25, 0.6007], ["Ga", "4f", 0.4077, 0.0499, 0.7257]], "relaxed_in": "r²SCAN", "before_relaxation": {"source": "a calculated one from the Open Quantum Materials Database", "space_group": "P2_1/m", "cell": {"a": 4.429, "b": 6.313, "c": 5.307, "beta": 108.01}, "sites": [["Lu", "2e", 0.0556, 0.25, 0.151], ["Ru", "2e", 0.8651, 0.25, 0.6015], ["Ga", "4f", 0.4075, 0.0491, 0.7274]]}}, "values": {"formation_energy_eV_per_atom": -0.604, "energy_above_hull_meV_per_atom": 19, "cohesive_energy_eV_per_atom": 4.68, "band_gap_eV": 0.0, "states_at_fermi_level_per_eV_per_atom": 0.43, "unenhanced_sommerfeld_coefficient_mJ_per_K2_per_mol_of_atoms": 1.01, "density_g_per_cm3": 9.97, "volume_Å3_per_atom": 17.29, "magnetic_order": "none", "dimensions_of_bonding": 3, "is_polar": false, "nearest_neighbours_Å": {"Ga–Ga": 2.5, "Ru–Ga": 2.58, "Lu–Ru": 2.76}, "neighbours": {"Lu": "4 Ru (1 at 2.76, 1 at 2.77 and 2 at 3.37 Å), 10 Ga at 2.92 to 3.34 Å and 2 Lu at 3.48 Å", "Ru": "6 Ga (2 at 2.58, 2 at 2.59 and 2 at 2.62 Å) and 4 Lu (1 at 2.76, 1 at 2.77 and 2 at 3.37 Å)", "Ga": "3 Ga (1 at 2.50, 1 at 2.82 and 1 at 2.83 Å), 3 Ru (1 at 2.58, 1 at 2.59 and 1 at 2.62 Å) and 5 Lu at 2.92 to 3.34 Å"}, "shortest_distances_of_other_pairs_Å": {"Ru–Ru": 3.62}, "lowest_mixture_of_other_formulas": [{"formula": "Lu2RuGa3", "space_group": "P6_3/mmc", "share_of_atoms": 0.525, "formation_energy_eV_per_atom": -0.7, "structure_is_from": "OQMD"}, {"formula": "Lu2Ru5Ga9", "space_group": "I4/mmm", "share_of_atoms": 0.4, "formation_energy_eV_per_atom": -0.546, "structure_is_by_analogy": true}, {"formula": "Lu2Ru3Ga", "space_group": "P6_3/mmc", "share_of_atoms": 0.075, "formation_energy_eV_per_atom": -0.501, "structure_is_from": "OQMD"}], "energy_above_that_mixture_meV_per_atom": 19}, "notes_on_the_results": {"notes": ["Learned potentials relaxed some other structures of this formula and put them higher, and DFT didn't calculate them. The nearest is in space group Fm-3m, and is estimated to lie about 130 meV per atom higher.", "The relaxed crystal is itself among the listed phases, one from OQMD.", "No lower state came from starting with parallel or opposed spins."]}, "run_times": {"relaxation_and_ground_state": ["The learned potential PET-MAD, first guess at the structure, which DFT may not use (8 atoms): 14 s on 4 vCPUs (AMD EPYC).", "r²SCAN single point, 7 runs (8 atoms): from 15 s (240 k-points, light settings) to 62 s (240 k-points, spin-polarised, light settings) on 4 vCPUs (Intel Xeon), summing to 3.6 min.", "r²SCAN single point, 5 runs: from 10 s to 18 s (both of those: 16 atoms, 120 k-points, spin-polarised, light settings) on 16 vCPUs (Intel Xeon), summing to 77 s.", "r²SCAN relaxation, 2 runs (8 atoms): 14 s (280 k-points, 6 steps) and 18 s (630 k-points, 5 steps) on 16 vCPUs (Intel Xeon).", "r²SCAN single point with band energies (8 atoms, 320 k-points, bands at 464 k-points): 22 s on 16 vCPUs (Intel Xeon).", "Together these used 50 vCPU-minutes."]}}